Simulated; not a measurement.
{"formula": "Rb2LiNp2S6", "space_group": "C2/m", "property": "Mössbauer parameters", "of": {"nucleus": "237Np"}, "method": {"name": "r²SCAN+rVV10", "program": "dft", "known_error": "In our tests its isomer shifts missed 6 measured ones by 6 mm/s on average, of a range of 92."}, "notes": ["The parameters are for atoms at rest. They are calculated with harder PAW data than usual. Velocities are for the γ ray of 59.54 keV. The coupling is eQVzz, for the ground level's tabulated quadrupole moment Q of +3886 mb (Stone, IAEA, INDC(NDS)-0833, 2021).", "The isomer shift is against NpAl₂, from the density at the nucleus by a straight line that is fitted to the measured shifts of 6 sites. So few sites, of which only one is in a metal, make the known error itself unsure. The one of Np(VI) was missed by 16 mm/s when it was left out of the fit. We haven't compared this nucleus's calculated couplings with measured ones.", "Spin–orbit coupling is left out, which can move the gradients at and beside Np. In our tests it moved some heavy elements' by next to nothing, and Bi's in Bi₂Se₃ by over half.", "The gradients are those of the magnetic state, whose order, uneven filling of the orbitals or slight distortion can give a site a gradient or an asymmetry that the structure's symmetry forbids.", "The remaining notes are on the crystal's structure and ground state.", "A partly filled 5f shell has several states in r²SCAN, and a calculation can end in one that is up to 0.1 eV per atom above the lowest, with another gap and another ranking of the magnetic orders.", "The ground state's moments on neptunium are the spins alone, without the orbital moments that spin–orbit coupling brings. The real moments on neptunium, and their order, may be quite different, or they may vanish.", "r²SCAN puts the filled 5f levels of neptunium too high and the empty ones too low, so the real gap may be much wider than r²SCAN's.", "r²SCAN+rVV10 can choose the wrong magnetic order, or give one to a crystal that really has none."], "structure": {"cell": {"a": 6.926, "b": 11.821, "c": 7.935, "beta": 105.5}, "sites": [["Rb", "4g", 0, 0.1581, 0], ["Li", "2c", 0, 0, 0.5], ["Np", "4h", 0, 0.3326, 0.5], ["S", "4i", 0.2912, 0, 0.3187], ["S", "8j", 0.2306, 0.1753, 0.6866]], "relaxed_in": "r²SCAN+rVV10", "starting_structure": "a calculated one from the Alexandria database"}, "values": {"sites": {"Np": {"isomer_shift_mm_per_s": -13, "quadrupole_coupling_mm_per_s": null}}}, "ground_state": {"method": "r²SCAN+rVV10", "program": "dft", "energy_above_hull_meV_per_atom": 82, "magnetic_order": "antiferromagnetic"}, "notes_on_the_results": {"notes": ["At Np the calculation gives a quadrupole coupling eQVzz of +31.84 mm/s, from Vzz = +16.3 at 62° to its shortest bond (to S) and η = 0.41, with Vzz in 10²¹ V/m².", "No quadrupole coupling is given as a value, since the f shell may be partly filled, and this calculation can't be relied on for which of its orbitals are filled.", "No hyperfine field is given, since at Np it usually comes mostly from the 5f electrons' orbital moment, which needs spin–orbit coupling."]}, "run_times": {"this_property": ["r²SCAN+rVV10 single point with electric field gradients (22 atoms, 72 k-points, spin-polarised, 800 eV cutoff): 13 min on 32 vCPUs (Intel Xeon)."]}}